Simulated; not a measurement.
{"formula": "Rb3Na2AuP2", "space_group": "P6_3/mmc", "property": "orbital make-up of the electronic states", "method": {"name": "r²SCAN+rVV10, with Löwdin's projections of the states", "program": "our DFT code", "known_error": "In our tests on 61 crystals, our DFT code and VASP agreed within 0.05 eV on a centre and 1 point on a share nine times in ten, but another choice of orbitals often changes a share by 10 to 60% of itself, and typically moves a centre by 0.1 eV, or by 0.3 for an early metal's d and 0.7 for a metal's p."}, "notes": ["Our DFT code projects the states on free atoms' orbitals, made orthogonal by Löwdin's method, and our own script averages over energy, so counts and shares are approximate.", "A shell's centre is the mean energy of the middle 80% of its filled states, over all its element's atoms, and its marks are the means around their 10% and 90% points. Its count includes its share of the bonds, so a formally empty shell has one too.", "Energies are from the valence-band top, and states are counted down to −12 eV, or −17 for Rb 4p and P 3p. A shell may have gaps between its marks, so its centre is a mean and needn't be a level. Weight in a distant band can pull a mark far out, and the centre too.", "The shares of the highest filled and the lowest empty state are means over any states that are degenerate with them. Those within 0.3 eV can differ, since a flatter band nearby can outweigh that state.", "These states are calculated without spin–orbit coupling, which would split Au 5d and Rb 4p."], "caution": "Some of these results are doubtful; see the notes after them.", "structure": {"cell": {"a": 5.41, "c": 19.445}, "sites": [["Rb", "2c", "1/3", "2/3", 0.25], ["Rb", "4f", "1/3", "2/3", 0.0496], ["Na", "4e", 0, 0, 0.1469], ["Au", "2d", "1/3", "2/3", 0.75], ["P", "4f", "1/3", "2/3", 0.6276]], "relaxed_in": "r²SCAN+rVV10", "starting_structure": "a calculated one, made by putting other elements into a structure from the Materials Project or the Crystallography Open Database and relaxing it with the learned potential PET-OMat"}, "values": {"filled_shells": {"Rb 4p": {"electrons_per_atom": 6.0, "centre_eV": -12.21, "lower_mark_eV": -12.5, "upper_mark_eV": -12.0}, "Au 5d": {"electrons_per_atom": 9.7, "centre_eV": -4.15, "lower_mark_eV": -4.6, "upper_mark_eV": -3.2}, "P 3p": {"electrons_per_atom": 4.6, "centre_eV": -1.24, "lower_mark_eV": -3.7, "upper_mark_eV": -0.2}}, "shares_within_0.3_eV_of_the_valence_band_top_percent": {"P 3p": 82, "Au 5d": 10, "the rest": 8}, "shares_within_0.3_eV_of_the_conduction_band_bottom_percent": {"P 3p": 7, "Au 5d": 3, "the rest": 89}, "shares_of_the_highest_filled_state_percent": {"P 3p": 85, "Au 5d": 10, "the rest": 5}, "shares_of_the_lowest_empty_state_percent": {"Au 5d": 4, "the rest": 96}}, "ground_state": {"method": "r²SCAN+rVV10", "program": "our DFT code", "energy_above_hull_meV_per_atom": 40, "magnetic_order": "none"}, "notes_on_the_results": {"notes": ["The highest energy at which Rb 4p holds most of the states is −11.91 eV, and the next band begins 2.10 eV above that.", "The rest of the states lies in shells that aren't named, such as most elements' outer s, or in no orbital, as between the atoms. At the conduction-band bottom it is so large that the named shells are a poor description. Most metals' empty p shells aren't projected on, so their neighbours' counts and shares take in part of that weight.", "The remaining notes are on the crystal's structure and ground state.", "At its size, the gap in r²SCAN+rVV10 is typically 20 to 40% too narrow, by our tests, and can be under half the real one."]}, "run_times": {"this_property": ["Our DFT code, r²SCAN+rVV10 single point with density of states (16 atoms, 108 k-points, 432-point k-mesh for the density of states): 17 s on 16 vCPUs (AMD EPYC)."]}}